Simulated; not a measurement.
{"formula": "Ba4AgF10", "space_group": "R-3m", "property": "infrared spectrum", "method": {"name": "PBEsol+U (U = 5 eV on Ag), from the harmonic vibrations at Γ and the Born charges", "program": "dft", "known_error": "In our tests of r²SCAN on 200 measured infrared and Raman lines of 41 crystals, half of the frequencies were within 1.6% and nine in ten within 7%, soft ones worst, but no intensity was compared with a measurement; none of those tests was on a magnet or was in PBEsol+U."}, "notes": ["By symmetry, the optical modes are 7A1g + 7Eg, seen in Raman spectra alone; and 7A2u + 7Eu, seen in infrared spectra alone.", "Only a few kinds of bond are examined in naming a mode's motion, so it may also stretch others.", "The lines are at their harmonic, transverse frequencies. Stability away from Γ wasn't calculated. Intensities are areas, averaged over directions and for a mole of the formula as it's written. A relative one has the largest as 100, and is null where symmetry forbids the line. Brackets give the direction of the field that is absorbed. Only the main shares of the kinetic energy are given.", "The remaining notes are on the crystal's structure and ground state.", "r²SCAN can choose the wrong magnetic order, or give one to a crystal that really has none."], "caution": "Some of these results are doubtful; see the notes after them.", "values": {"infrared_active_lines": 14, "strongest_line_cm-1": 184, "its_intensity_km_per_mol": 1213, "total_intensity_km_per_mol": 3378, "highest_polar_longitudinal_frequency_cm-1": 448, "lines": [{"frequency_cm-1": 39, "symmetry": "Eg", "relative_intensity": null, "raman_active": true, "kinetic_energy": "Ba 82%, F 18%"}, {"frequency_cm-1": 41, "symmetry": "Eu (⊥ c)", "relative_intensity": 0, "raman_active": false, "kinetic_energy": "Ba 64%, F 18%, Ag 18%"}, {"frequency_cm-1": 62, "symmetry": "Eg", "relative_intensity": null, "raman_active": true, "kinetic_energy": "Ba 88%"}, {"frequency_cm-1": 76, "symmetry": "Eu (⊥ c)", "relative_intensity": 14, "raman_active": false, "kinetic_energy": "Ag 66%, Ba 20%"}, {"frequency_cm-1": 78, "symmetry": "A1g", "relative_intensity": null, "raman_active": true, "kinetic_energy": "Ba 79%, F 21%"}, {"frequency_cm-1": 82, "symmetry": "A2u (∥ c)", "relative_intensity": 0, "raman_active": false, "kinetic_energy": "Ba 58%, Ag 23%, F 19%"}, {"frequency_cm-1": 83, "symmetry": "Eu (⊥ c)", "relative_intensity": 34, "raman_active": false, "kinetic_energy": "F 78%, Ba 21%"}, {"frequency_cm-1": 135, "symmetry": "A1g", "relative_intensity": null, "raman_active": true, "kinetic_energy": "Ba 89%"}, {"frequency_cm-1": 149, "symmetry": "A2u (∥ c)", "relative_intensity": 5, "raman_active": false, "kinetic_energy": "Ba 46%, Ag 38%, F 16%"}, {"frequency_cm-1": 169, "symmetry": "Eg", "relative_intensity": null, "raman_active": true, "kinetic_energy": "F 96%"}, {"frequency_cm-1": 184, "symmetry": "Eu (⊥ c)", "relative_intensity": 100, "raman_active": false, "kinetic_energy": "F 80%, Ba 20%"}, {"frequency_cm-1": 191, "symmetry": "Eg", "relative_intensity": null, "raman_active": true, "kinetic_energy": "F 85%"}, {"frequency_cm-1": 193, "symmetry": "A2u (∥ c)", "relative_intensity": 83, "raman_active": false, "kinetic_energy": "F 80%, Ba 17%"}, {"frequency_cm-1": 204, "symmetry": "Eu (⊥ c)", "relative_intensity": 23, "raman_active": false, "kinetic_energy": "F 90%"}, {"frequency_cm-1": 206, "symmetry": "Eg", "relative_intensity": null, "raman_active": true, "kinetic_energy": "F 90%"}, {"frequency_cm-1": 218, "symmetry": "A1g", "relative_intensity": null, "raman_active": true, "kinetic_energy": "F 97%"}, {"frequency_cm-1": 223, "symmetry": "A2u (∥ c)", "relative_intensity": 0, "raman_active": false, "kinetic_energy": "F 100%"}, {"frequency_cm-1": 228, "symmetry": "Eu (⊥ c)", "relative_intensity": 1, "raman_active": false, "kinetic_energy": "F 99%"}, {"frequency_cm-1": 235, "symmetry": "Eg", "relative_intensity": null, "raman_active": true, "kinetic_energy": "F 99%"}, {"frequency_cm-1": 235, "symmetry": "A1g", "relative_intensity": null, "raman_active": true, "kinetic_energy": "F 99%"}, {"frequency_cm-1": 242, "symmetry": "Eg", "relative_intensity": null, "raman_active": true, "kinetic_energy": "F 100%"}, {"frequency_cm-1": 250, "symmetry": "Eu (⊥ c)", "relative_intensity": 5, "raman_active": false, "kinetic_energy": "F 97%"}, {"frequency_cm-1": 268, "symmetry": "A1g", "relative_intensity": null, "raman_active": true, "kinetic_energy": "F 91%"}, {"frequency_cm-1": 272, "symmetry": "A2u (∥ c)", "relative_intensity": 0, "raman_active": false, "kinetic_energy": "F 97%"}, {"frequency_cm-1": 301, "symmetry": "A2u (∥ c)", "relative_intensity": 1, "raman_active": false, "kinetic_energy": "F 88%"}, {"frequency_cm-1": 312, "symmetry": "A1g", "relative_intensity": null, "raman_active": true, "kinetic_energy": "F 84%, Ba 16%"}, {"frequency_cm-1": 392, "symmetry": "A1g", "relative_intensity": null, "raman_active": true, "kinetic_energy": "F 96%", "motion": "stretches Ag–F"}, {"frequency_cm-1": 431, "symmetry": "A2u (∥ c)", "relative_intensity": 10, "raman_active": false, "kinetic_energy": "F 77%, Ag 21%", "motion": "stretches Ag–F"}]}, "structure": {"cell": {"a": 4.363, "c": 50.384}, "sites": [["Ag", "3a", 0, 0, 0], ["Ba", "6c", 0, 0, 0.2023], ["Ba", "6c", 0, 0, 0.3928], ["F", "6c", 0, 0, 0.0414], ["F", "6c", 0, 0, 0.149], ["F", "6c", 0, 0, 0.2559], ["F", "6c", 0, 0, 0.3427], ["F", "6c", 0, 0, 0.4466]], "relaxed_in": "r²SCAN", "starting_structure": "a calculated one from the Alexandria database"}, "ground_state": {"method": "r²SCAN", "program": "dft", "energy_above_hull_meV_per_atom": 55, "magnetic_order": "ferromagnetic", "kind_of_order_is_decided_in_this_method": false}, "notes_on_the_results": {"notes": ["In r²SCAN the gap is under 0.3 eV, so the crystal was relaxed again in PBEsol+U, with a U of 5 eV on Ag. These results are for that crystal, and the structure that is given is the one from which it began. The new cell is 2.2% smaller, and its gap on the k-mesh is 0.35 eV.", "The second strongest line, at 193 cm⁻¹, is 83% as strong as the strongest, so a small error could make them change places.", "The Born charges, as means over directions and each element's atoms, are 2.27 for Ag, 2.68 for Ba and −1.30 for F.", "The remaining notes are on the crystal's structure and ground state.", "The magnetic order is undecided, since the lowest states are too close to rank with confidence.", "Without a U, the gap in r²SCAN of a compound with moments on an open d shell can be several times too narrow."]}, "run_times": {"this_property": ["PBEsol+U single point, 6 runs (15 atoms, spin-polarised): from 7 s (25 k-points, light settings) to 31 s (200 k-points) on 4 vCPUs (Intel Xeon), summing to 97 s.", "PBEsol+U search for the lowest filling of the orbitals, 2 runs (15 atoms, 16 k-points, spin-polarised, light settings): 8 to 9 s each on 4 vCPUs (Intel Xeon).", "PBEsol+U relaxation (15 atoms, 100 k-points, spin-polarised, 6 steps): 21 s on 16 vCPUs (Intel Xeon).", "PBEsol+U single point with band energies (15 atoms, 169 k-points, bands at 61 k-points, spin-polarised): 36 s on 16 vCPUs (AMD EPYC).", "PBEsol+U single point with band energies (15 atoms, 169 k-points, bands at 19 k-points, spin-polarised): 29 s on 4 vCPUs (Intel Xeon).", "PBEsol+U DFPT Γ-point phonons, permittivity and Born charges with their ground state (15 atoms, 100 k-points, further k-points of its own for the field's response, spin-polarised): 64 s on 16 vCPUs (AMD EPYC).", "Together these used 42 vCPU-minutes."]}}